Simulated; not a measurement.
{"molecule": "Cu(OH)", "what": "How hydroxocopper ionises, takes up an electron and breaks into ions, in the gas", "formula": "HCuO", "ligands": {"OH": "hydroxo"}, "about": "Each species is calculated as one molecule in vacuum, in its lowest form found. Molecules are chosen to fill series, and some have never been made.", "series": ["The ions of M(OH), in the gas", "The ions of CuX, in the gas", "Ions by the loss of OH from M(OH), in the gas", "Ions by the loss of X from CuX, in the gas"], "method": {"program": "PySCF 2.15.1, with density fitting. Our own code converges most of its orbitals, by direct minimisation, moves the atoms, and does some of its sums in a faster order.", "structures": "Relaxed in ωB97X-D3(BJ) and def2-TZVP (def2-SVP on C and H past 12 atoms), with core potentials beyond Kr, and with diffuse s and p functions for an anion. Differences of its forces gave the harmonic vibrations. Hirshfeld's charges and spins rest on spherical, spin-restricted Hartree–Fock atoms in their ground configurations, with fractional fillings.", "search": "A neutral's shapes, conformers and spins were searched with the learned potential OrbMol-v2, and then with DFT. Each ion was relaxed in its likely spins, first in def2-SVP, from the neutral's structure, from forms that the potential proposed and, with up to 8 atoms, from stretched and bent ones. It's the lowest form that any start reached, even if its bonds changed. Other isomers weren't searched for, and may lie lower.", "energies": "Differences of single points on those structures, with all electrons and scalar relativity (X2C), in x2c-TZVPPall with diffuse s, p and d functions (on H, x2c-TZVPall with a diffuse s). Each electronic state is the lowest found in ωB97X-D3(BJ), and the other methods start from it. Open shells are unrestricted, and so is a singlet where that was found to lower it. The main method is ωB97M-V, whose VV10 term is added after convergence, and B2GP-PLYP is a double hybrid. Each species has the spin that is lowest in ωB97M-V, unless all three other functionals put another lower. PBE0, and r²SCAN more so, tend to spread a hole or an extra electron too widely, which makes such ions too stable. An anion counts only if it holds its electron, in ωB97M-V and at its own structure, since the energy of one that doesn't depends on the basis.", "CCSD(T)": "On BHandHLYP's determinant of the same state, in x2c-QZVPPall with diffuse s to f functions (on H, x2c-TZVPPall with diffuse s and p). The empty orbitals are cut to the natural ones with fillings over about 10⁻⁴, and MP2 adds the rest. The valence is correlated, with the outer core of groups 1 to 12 and the filled d shell of groups 13 and 14. It isn't extrapolated to a complete basis.", "shared_terms": "Every method's value includes the same spin–orbit shift, from two-component X2C with Boettger's screening, in a split-valence basis, with 30% exact and 70% non-collinear Slater exchange, whose spin part is scaled where a transition metal's spin would otherwise change. In tests that scaling itself lowered a state by up to 0.14 eV (2% of an ionisation energy), and which states had it isn't recorded. The shift can also miss much of a degenerate level's lowering, which matters most in small radicals of heavy metals. Adiabatic values and thresholds are for 0 K, with the same unscaled zero-point energies. Vertical ones have none. An affinity is positive where the anion lies below the neutral.", "neutrals_whose_search_was_refined_in_PBE0-D3(BJ)_in_dft": ["Cu(OH)", "OH"]}, "checks_against_measurements": ["On 24 measured vertical ionisation energies of transition metals' compounds (d⁰ and d¹⁰ halides and oxides, metallocenes and two carbonyls), ωB97M-V is off by a mean of 0.22 eV (2.3%), which passes the limit of 5% that was set beforehand, as do its trends. It had no case like this one, so this counts as unchecked.", "On 23 measured adiabatic ionisation energies of transition metals' compounds (small oxides, carbonyls, Cp compounds and three monofluorides), ωB97M-V is off by a mean of 0.22 eV (2.9%), which passes the limit of 5% that was set beforehand, as do its trends. It had no case like this one, so this counts as unchecked.", "On 36 measured adiabatic electron affinities of transition metals' compounds (mostly oxides and carbonyls, with only two halides), ωB97M-V is off by a mean of 0.20 eV (9.8%), which passes the limit of 12% that was set beforehand, as do its trends. It had no case like this one, so this counts as unchecked.", "On 14 measured vertical detachment energies (two thirds of them of metal halides' closed-shell anions), ωB97M-V is off by a mean of 0.13 eV (2.7%), but that is too few to judge. It gave no value for 1 more. Its mean signed error is -2.0%, and its largest is 0.22 eV. Its differences between related molecules are 17% off, and 5 of the 5 that are clearly not zero have the right sign. The other methods' mean errors are PBE0-D3(BJ) 11.1% on 14, r²SCAN-D4 15.0% on 14, B2GP-PLYP-D3(BJ) 5.4% on 14, CCSD(T) 1.2% on 14.", "On 16 measured thresholds of dissociative ionisation (of halomethanes, three hydrides and three carbonyls), ωB97M-V is off by a mean of 0.25 eV (2.1%), which passes the limit of 3% that was set beforehand, as do its trends. It had no case like this one, so this counts as unchecked.", "Vertical affinities and the other thresholds have no check of their own."], "check_of_the_search": "120 of these molecules, of up to 25 atoms, were drawn at random and calculated again from other starts, with twice the search. Of 63 main-group ones, 59 kept their ionisation energies and adiabatic affinity within 0.05 eV (about 0.5% of an ionisation energy), and in 1 a value changed by over 0.2 eV or only one search found the ion. Of 57 with a transition metal, 54 kept their ionisation energies and adiabatic affinity within 0.05 eV (about 0.5% of an ionisation energy), and in none a value changed by over 0.2 eV or only one search found the ion.", "check_in_a_second_code": "Psi4 1.11 repeated ωB97M-V's single points for 56 small molecules drawn at random, from its own first guess and with no search for the electronic state. Of 99 adiabatic ionisation energies and affinities, 88 agree within 0.02 eV (about 0.2% of an ionisation energy, or 1% of an affinity), and 9 differ by over 0.1 eV. In 8 of those Psi4's total energies are the higher, as they would be if it stopped in a higher state. The median difference is 0.3 meV. ", "ionisation": {"vertical_ionisation_energy": {"eV": {"ωB97M-V": 9.27, "PBE0-D3(BJ)": 9.18, "r²SCAN-D4": 9.14, "B2GP-PLYP-D3(BJ)": 9.52, "CCSD(T)": 9.44}, "agreement": "They agree on its sign, and span 0.38 eV (4% of ωB97M-V's).", "of_which_eV": {"spin–orbit": 0.0}}, "adiabatic_ionisation_energy": {"eV": {"ωB97M-V": 9.21, "PBE0-D3(BJ)": 9.14, "r²SCAN-D4": 9.13, "B2GP-PLYP-D3(BJ)": 9.44, "CCSD(T)": 9.39}, "agreement": "They agree on its sign, and span 0.31 eV (3% of ωB97M-V's).", "of_which_eV": {"zero-point": -0.03, "spin–orbit": 0.0}}, "the_ion's_relaxation_from_the_neutral's_structure_in_ωB97M-V_eV": -0.03, "the_orbital_that_is_emptied_in_ωB97M-V": {"percent_on": {"O 2p": 71, "Cu 3d": 27}, "rms_radius_Å": 1.2, "without_that_electron_it_is_a": "doublet"}}, "attachment": {"vertical_electron_affinity": {"eV": {"ωB97M-V": 0.85, "PBE0-D3(BJ)": 0.99, "r²SCAN-D4": 1.16, "B2GP-PLYP-D3(BJ)": 0.93, "CCSD(T)": 0.94}, "agreement": "They agree on its sign, and span 0.31 eV (36% of ωB97M-V's).", "of_which_eV": {"spin–orbit": 0.0}}, "adiabatic_electron_affinity": {"eV": {"ωB97M-V": 0.89, "PBE0-D3(BJ)": 1.02, "r²SCAN-D4": 1.17, "B2GP-PLYP-D3(BJ)": 0.94, "CCSD(T)": 0.94}, "agreement": "They agree on its sign, and span 0.28 eV (31% of ωB97M-V's).", "of_which_eV": {"zero-point": 0.02, "spin–orbit": 0.0}}, "anion's_vertical_detachment_energy": {"eV": {"ωB97M-V": 0.97, "PBE0-D3(BJ)": 1.1, "r²SCAN-D4": 1.28, "B2GP-PLYP-D3(BJ)": 1.03, "CCSD(T)": 1.05}, "agreement": "They agree on its sign, and span 0.31 eV (32% of ωB97M-V's).", "of_which_eV": {"spin–orbit": 0.0}}, "the_ion's_relaxation_from_the_neutral's_structure_in_ωB97M-V_eV": -0.02, "the_extra_electron's_orbital_in_the_relaxed_anion_in_ωB97M-V": {"percent_on": {"Cu 4s": 70, "O 2p": 9, "Cu 3d": 5, "beyond the free atoms' filled and partly filled shells": 15}, "rms_radius_Å": 2.3, "without_that_electron_it_is_a": "singlet"}}, "breaking": {"a_threshold_is": "The least energy that an electron has to bring, for two parts at rest in their lowest forms. An ion can appear later than that, since no barrier or rate of breaking is calculated, and attachment happens only at the molecule's resonances, which aren't calculated either. A negative threshold means that the step gives out energy. To break a bond into neutrals or an ion pair, an electron usually has to excite the molecule first, which can take several eV more than the energy given. Only the breaks that are listed were calculated, and another, such as one within a ligand or the loss of H2 or HX, may need less.", "breaks": [{"parts": [{"species": "Cu", "name": "copper atom", "spins": {"Cu": "doublet", "Cu⁺": "singlet", "Cu⁻": "singlet"}, "in_ωB97M-V_eV": {"adiabatic ionisation energy": 7.7, "adiabatic electron affinity": 1.09}}, {"species": "OH", "name": "hydroxyl radical", "spins": {"OH": "doublet", "OH⁺": "triplet", "OH⁻": "singlet"}, "in_ωB97M-V_eV": {"adiabatic ionisation energy": 12.98, "adiabatic electron affinity": 1.7}}], "thresholds": [{"bond dissociation energy at 0 K": "Cu(OH) → Cu + OH", "eV": {"ωB97M-V": 3.15, "PBE0-D3(BJ)": 2.92, "r²SCAN-D4": 3.15, "B2GP-PLYP-D3(BJ)": 3.12, "CCSD(T)": 3.24}, "agreement": "They agree on its sign, and span 0.32 eV (10% of ωB97M-V's).", "of_which_eV": {"zero-point": -0.09, "spin–orbit": 0.0}}, {"dissociative ionisation": "e⁻ + Cu(OH) → Cu⁺ + OH + 2 e⁻", "eV": {"ωB97M-V": 10.84, "PBE0-D3(BJ)": 10.91, "r²SCAN-D4": 11.43, "B2GP-PLYP-D3(BJ)": 10.95, "CCSD(T)": 10.99}, "agreement": "They agree on its sign, and span 0.59 eV (5% of ωB97M-V's).", "of_which_eV": {"zero-point": -0.09, "spin–orbit": 0.0}, "dissociation_energy_of_Cu(OH)⁺_into_these_in_ωB97M-V_eV": 1.63}, {"dissociative ionisation": "e⁻ + Cu(OH) → Cu + OH⁺ + 2 e⁻", "eV": {"ωB97M-V": 16.12, "PBE0-D3(BJ)": 15.87, "r²SCAN-D4": 16.15, "B2GP-PLYP-D3(BJ)": 16.05, "CCSD(T)": 16.17}, "agreement": "They agree on its sign, and span 0.30 eV (2% of ωB97M-V's).", "of_which_eV": {"zero-point": -0.13, "spin–orbit": 0.0}, "dissociation_energy_of_Cu(OH)⁺_into_these_in_ωB97M-V_eV": 6.91}, {"dissociative attachment": "e⁻ + Cu(OH) → Cu⁻ + OH", "eV": {"ωB97M-V": 2.06, "PBE0-D3(BJ)": 1.83, "r²SCAN-D4": 1.91, "B2GP-PLYP-D3(BJ)": 2.05, "CCSD(T)": 2.01}, "agreement": "They agree on its sign, and span 0.23 eV (11% of ωB97M-V's).", "of_which_eV": {"zero-point": -0.09, "spin–orbit": 0.0}, "dissociation_energy_of_Cu(OH)⁻_into_these_in_ωB97M-V_eV": 2.95}, {"dissociative attachment": "e⁻ + Cu(OH) → Cu + OH⁻", "eV": {"ωB97M-V": 1.44, "PBE0-D3(BJ)": 1.34, "r²SCAN-D4": 1.54, "B2GP-PLYP-D3(BJ)": 1.38, "CCSD(T)": 1.47}, "agreement": "They agree on its sign, and span 0.20 eV (14% of ωB97M-V's).", "of_which_eV": {"zero-point": -0.09, "spin–orbit": 0.0}, "dissociation_energy_of_Cu(OH)⁻_into_these_in_ωB97M-V_eV": 2.34}, {"ion pair": "e⁻ + Cu(OH) → Cu⁺ + OH⁻ + e⁻", "eV": {"ωB97M-V": 9.14, "PBE0-D3(BJ)": 9.33, "r²SCAN-D4": 9.81, "B2GP-PLYP-D3(BJ)": 9.21, "CCSD(T)": 9.21}, "agreement": "They agree on its sign, and span 0.67 eV (7% of ωB97M-V's).", "of_which_eV": {"zero-point": -0.09, "spin–orbit": 0.0}}]}], "notes": ["In ωB97M-V the lowest dissociative ionisation here is e⁻ + Cu(OH) → Cu⁺ + OH + 2 e⁻, at 10.84 eV. It's the lowest in the other methods too.", "In ωB97M-V the lowest dissociative attachment here is e⁻ + Cu(OH) → Cu + OH⁻, at 1.44 eV. It's the lowest in the other methods too."]}, "structures": [{"species": "Cu(OH)", "spin": "singlet", "in_ωB97X-D3(BJ)": {"parts": [{"part": "Cu", "count": 1, "Hirshfeld_charge_e": 0.4}, {"part": "OH", "count": 1, "distances_Å": {"Cu–O": 1.791}, "Hirshfeld_charge_e": -0.4}], "zero_point_energy_eV": 0.325, "harmonic_wavenumbers_cm⁻¹": "613 756 3876", "atoms_Å": "Cu 0.000 0.000 0.000; O -0.955 0.909 -1.212; H -0.398 1.538 -1.679"}}, {"species": "Cu(OH)⁺", "spin": "doublet", "⟨S²⟩_in_ωB97M-V": 0.76, "starts_relaxed": {"by the learned potential": 18, "by DFT": 5}, "in_ωB97X-D3(BJ)": {"parts": [{"part": "Cu", "count": 1, "Hirshfeld_charge_e": 0.87, "Hirshfeld_spin": 0.22}, {"part": "OH", "count": 1, "distances_Å": {"Cu–O": 1.821}, "Hirshfeld_charge_e": 0.13, "Hirshfeld_spin": 0.78}], "zero_point_energy_eV": 0.293, "harmonic_wavenumbers_cm⁻¹": "449 583 3702", "atoms_Å": "Cu 0.000 0.000 0.000; O -0.867 1.002 -1.249; H -0.460 1.686 -1.817"}}, {"species": "Cu(OH)⁻", "spin": "doublet", "⟨S²⟩_in_ωB97M-V": 0.76, "starts_relaxed": {"by the learned potential": 14, "by DFT": 5}, "in_ωB97X-D3(BJ)": {"parts": [{"part": "Cu", "count": 1, "Hirshfeld_charge_e": -0.46, "Hirshfeld_spin": 0.93}, {"part": "OH", "count": 1, "distances_Å": {"Cu–O": 1.879}, "Hirshfeld_charge_e": -0.54, "Hirshfeld_spin": 0.07}], "zero_point_energy_eV": 0.307, "harmonic_wavenumbers_cm⁻¹": "482 624 3849", "atoms_Å": "Cu 0.000 0.000 0.000; O -1.039 0.931 -1.258; H -0.463 1.547 -1.721"}}], "run_times": ["ωB97X-D3(BJ) relaxations of a neutral species, with its vibrations, and its single points in four functionals and with spin–orbit coupling, and its ions at that structure, its Hartree–Fock orbitals and its dipole in small fields, in PySCF, 3 runs (1 to 3 atoms): 21 to 92 s each on 4 vCPUs (AMD EPYC, Intel Xeon).", "CCSD(T) in a quadruple-zeta basis, in PySCF, 3 runs (3 atoms): 78 to 174 s each on 8 vCPUs (AMD EPYC, Intel Xeon).", "search over the ions' shapes, conformers and spins, with the learned potential OrbMol-v2 (3 atoms): 17 s on 4 vCPUs (AMD EPYC).", "ωB97X-D3(BJ) relaxations of a cation, with its vibrations, and its single points in four functionals and with spin–orbit coupling, in PySCF, 3 runs (1 to 3 atoms): 14 to 89 s each on 4 vCPUs (AMD EPYC, Intel Xeon).", "ωB97X-D3(BJ) relaxations of an anion, with its vibrations, and its single points in four functionals and with spin–orbit coupling, in PySCF, 3 runs (1 to 3 atoms): 16 to 110 s each on 4 vCPUs (AMD EPYC, Intel Xeon).", "CCSD(T) in a quadruple-zeta basis, in PySCF, 6 runs (1 to 2 atoms): 8 to 32 s each on 4 vCPUs (AMD EPYC)."]}